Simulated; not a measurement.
{"formula": "Ca4LaO(BO3)3", "space_group": "Cm", "property": "the elastic constants, and the bulk, shear and Young's moduli", "method": {"name": "small strains, starting from the crystal as relaxed in r²SCAN+rVV10", "program": "our DFT code", "run_in": "r²SCAN+rVV10", "as_run": ["Our DFT code strained the relaxed crystal, in r²SCAN+rVV10."], "in_general": "The cell is strained slightly along each independent direction, its atoms are relaxed, and the elastic constants are read from the stresses, in the ground state's own method and magnetic order. The moduli are Hill's means for a dense polycrystal at 0 K. They say how a perfect crystal gives at first, and nothing of when it yields or breaks. Our DFT code, VASP or ABINIT gives the forces and stresses, and our own scripts fit the constants to them. Outside our DFT code they also relax the atoms, and they correct VASP's stress for its cutoff."}, "notes": ["Our DFT code strained the relaxed crystal, in r²SCAN+rVV10."], "structure": {"cell": {"a": 8.12, "b": 15.989, "c": 3.615, "beta": 101.39}, "sites": [["Ca", "4b", 0, 0.1143, 0], ["Ca", "4b", 0.1287, 0.3181, 0.3374], ["La", "2a", 0.3531, 0, 0.664], ["B", "2a", 0.7411, 0, 0.3762], ["B", "4b", 0.3138, 0.1955, 0.759], ["O", "2a", 0.1725, 0, 0.0807], ["O", "2a", 0.5678, 0, 0.2769], ["O", "4b", 0.1605, 0.1685, 0.5593], ["O", "4b", 0.3235, 0.2702, 0.9502], ["O", "4b", 0.3262, 0.425, 0.4255], ["O", "4b", 0.4568, 0.1481, 0.762]], "relaxed_in": "r²SCAN+rVV10", "starting_structure": "a measured one from the Crystallography Open Database"}, "values": {"bulk_modulus_in_GPa": 106, "shear_modulus_in_GPa": 41, "Young's_modulus_in_GPa": 109}, "notes_on_the_results": {"notes": ["Elastic constants in GPa (atoms relaxed under strains of about 1%, x along a and y in the plane of a and b): C₁₁ = 161, C₁₂ = 71.9, C₁₃ = 88.5, C₂₂ = 169, C₂₃ = 69.8, C₃₃ = 162, C₄₄ = 32.4, C₅₅ = 40.3, C₆₆ = 50.3, C₁₅ = −2.6, C₂₅ = 0.6, C₃₅ = 5.7, C₄₆ = 6.9.", "A polycrystal, by Hill's mean: bulk modulus 106 GPa, shear modulus 41.1 GPa, Young's modulus 109 GPa, Poisson's ratio 0.33."]}, "run_times": {"this_calculation": ["Our DFT code, r²SCAN+rVV10 relaxation in a fixed cell for the elastic constants, 9 runs (18 atoms, 81 k-points): from 11 s (4 steps) to 29 s (5 steps) on 16 vCPUs, summing to 3.0 min."]}}